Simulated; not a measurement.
{"fragment": "Ti(CH3CH(CH3)O)", "formula": "TiC3H7O", "face": "C49-TiSi₂(021)", "about": "Part of a network of reactions for the thermal atomic layer deposition of TiSi2 on itself. The slab was cut from the crystal at rev-vdW-DF2's lattice (a = 3.537, b = 13.585, c = 3.572 Å), and is 8.6 Å thick, with its lowest 56% of atoms held and Si outermost. In rev-vdW-DF2 it had the lowest surface energy, by only 0.1%, of 34 endings of 9 low-index faces that aren't polar, each in its smallest cell, at chemical potentials midway between those of the film's equilibria with its two neighbouring solids. In rev-vdW-DF2's tests of this slab with Cl, CO and an adatom, a finer k-mesh than the energies' moved an energy of adsorption by up to 0.010 eV (0.7%), a wider cell (where the site was the same) by 0.01 eV (0.8%), and more held layers by 0.04 eV (3.3%), where the percentages are of those energies' mean size. By rev-vdW-DF2's static energies this ending would take up more Si even at the film's Si-poor limit, so a lone fragment here binds to a face that would probably be partly covered. The solid TiSi2 of a cycle's reactions is the usual form, against which this one's static energy is -0.015 eV an atom in rev-vdW-DF2. The film is taken to be this form of the crystal, though it may grow in another, or be amorphous.", "method": "Plane-wave PAW DFT. rev-vdW-DF2 made the structures and vibrations, from starts that learned potentials proposed, and r²SCAN+rVV10, optB88-vdW and RPBE are single points on those structures. optB88-vdW is close kin to rev-vdW-DF2, so their agreement shows little, and RPBE has no dispersion, so it binds large fragments too weakly. A star marks what is adsorbed. Each fragment is alone in its cell on a clean face, where a film that grows is crowded and rough. Energies are electronic, with no zero-point energy unless they say so. The slab is Ti30Si60, with its lowest 50 atoms held, in a cell of 1.36 nm² by 27.5 Å, with a dipole correction. Its k-mesh is 2×2 shifted for structures and 3×3 for energies, which are extrapolated from a Gaussian smearing of 0.2 eV. Each energy had a search for lower electronic states. rev-vdW-DF2's also tested for a magnet, and the other methods have spin only where it found one. Free molecules and solids were relaxed in rev-vdW-DF2 too, in cells and meshes of their own, and each method has one cutoff for them and the slab. Atoms count as bonded within 1.22 times the sum of their covalent radii plus 0.1 Å, and hollows of different stacking aren't told apart. Wavenumbers are with the slab held still, so by the reduced mass the stretch of a bond to one of its atoms is too low, by up to about half where that atom is much the lighter.", "search": "The learned potential PET-MAD relaxed 112 starts, which were made by docking it at random sites. It then tried 96 changes to the lowest. Another learned potential relaxed 144 more starts. DFT relaxed 5 of the proposed structures.", "known_errors": ["Against 9 binding energies of H, O and small molecules on Ru, Rh and Ir, derived from measurements, the mean absolute error was 0.33 eV (29% of the mean size) in rev-vdW-DF2, 0.49 (43%) in r²SCAN+rVV10, 0.33 (29%) in optB88-vdW and 0.29 (25%) in RPBE. In rev-vdW-DF2, all of them were too strong. RPBE's error is mostly that of NH₃ and two alkanes, which it binds too weakly or not at all. In rev-vdW-DF2, 7 differences between them of over 0.2 eV (0.61 on average) were 25% off, and 100% had the right sign. So rev-vdW-DF2 missed our pass mark (0.2 eV and 25%, with differences under 50% off and 85% right in sign). Trends between faces are barely tested. No measured case had a halogen, a precursor or a large ligand, or was on Mo or a compound.", "In all 26 whole reactions that were checked against tabulated enthalpies (of metal halides, carbonyls and RuO₄), all four methods put the way from the gaseous precursor to the film too far uphill, by a mean 1.6 to 1.9 eV a molecule (47% to 57% of the mean size). Their spread doesn't show this error, and how it's shared among the steps is unknown.", "A random 75 early fragments were searched again, about three times as hard and from another seed. In rev-vdW-DF2 that found a state over 0.1 eV lower (3% of a mean formation energy) in 6 of them, by at most 0.8 eV. The larger ones among them had had about 50 to 65 starts on PET-MAD, where later ones have 112."], "formation_energy_eV": {"reaction": "Ti(solid) + 3 CH4(g) + H2O(g) → Ti(CH3CH(CH3)O)* + 3.5 H2(g)", "rev-vdW-DF2": -0.48, "r²SCAN+rVV10": -0.43, "optB88-vdW": -0.58, "RPBE": 0.46, "range": "1.04 eV, 213% of their mean size (0.15 eV without RPBE)", "signs": "differ, but only by RPBE's"}, "in_rev-vdW-DF2": {"bonded": "Ti to 4 Si and 2 Ti", "bonds_to_the_slab_Å": {"Ti1–Si(s)": [2.53, 2.54, 2.69, 2.88], "Ti1–Ti(s)": [2.88, 2.88]}, "own_bonds_Å": {"C2–C6": 1.52, "C6–C8": 1.52, "Ti1–O12": 1.78, "C6–O12": 1.42}, "bader_charge_e": 0.84, "bader_charges_e": {"Ti1": 1.34, "C2": 0.03, "C6": 0.52, "C8": 0.03, "O12": -1.1}, "work_function_eV": {"clean": 4.95, "with_it": 4.43}, "d_band_centre_of_the_bonded_atoms_when_clean_eV": 1.01, "largest_move_of_a_slab_atom_Å": 0.14, "wavenumbers_cm-1": "21i 37 46 97 101 157 207 231 243 270 338 431 462 571 844 902 914 1001 1110 1116 1148 1305 1310 1345 1362 1425 1429 1437 1451 2898 2934 2937 3004 3011 3024 3025", "structure_Å": "Ti1 0.00 0.00 0.74; C2 0.28 2.33 3.81; H3 0.56 2.74 4.79; H4 0.76 2.93 3.03; H5 -0.81 2.41 3.69; C6 0.73 0.88 3.70; H7 0.24 0.28 4.49; C8 2.24 0.71 3.81; H9 2.53 -0.34 3.68; H10 2.74 1.31 3.02; H11 2.60 1.06 4.79; O12 0.28 0.34 2.46; Si(s) -0.37 -0.42 -1.90; Ti(s) -0.55 2.15 -1.09; Ti(s) 2.21 -0.25 -1.09; Si(s) -2.32 0.17 -0.28; Si(s) 0.50 -2.27 -0.27; Si(s) 1.83 2.11 0.03"}, "run_times": ["a search for a fragment's poses with the learned potential PET-MAD (102 atoms): 713 s on 16 vCPUs (AMD EPYC).", "relaxations with a learned potential, and not DFT (102 atoms): 39 s on one shared H100.", "rev-vdW-DF2 relaxation of a slab, 6 runs (90 to 102 atoms): 52 to 978 s each on 16 vCPUs (AMD EPYC, Intel Xeon).", "rev-vdW-DF2 single point on a slab, with a search for lower electronic states, 3 runs (90 to 102 atoms): 22 to 421 s each on 16 vCPUs (AMD EPYC).", "r²SCAN+rVV10 single point on a slab, with a search for lower electronic states, 2 runs (90 to 102 atoms): 124 to 207 s each on 16 vCPUs (AMD EPYC).", "optB88-vdW single point on a slab, with a search for lower electronic states, 2 runs (90 to 102 atoms): 63 to 68 s each on 16 vCPUs (AMD EPYC, Intel Xeon).", "RPBE single point on a slab, with a search for lower electronic states, 2 runs (90 to 102 atoms): 38 to 60 s each on 16 vCPUs (AMD EPYC).", "rev-vdW-DF2 force constants of an adsorbate by finite differences in the DFT code, 2 runs (102 atoms): 755 to 798 s each on 16 vCPUs (AMD EPYC)."]}